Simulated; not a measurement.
{"formula": "Ca2Ni4IrSb3", "space_group": "P-4m2", "property": "magnetic moments under pressure", "method": {"name": "r²SCAN, from cells of slightly less and more volume with the shape and atoms relaxed, at 0 K", "program": "dft", "known_error": "In our tests of r²SCAN on three strongly magnetic metals, the net moment's fall with pressure was within 12% of the measured one in two of them, but three times too small in YFe₂, and in 29 crystals whose d ln m/d ln V was 1 or more, another meta-GGA found no magnetic order in half, and typically differed by a factor of two in the rest."}, "notes": ["The values leave out spin–orbit coupling.", "The remaining notes are on the crystal's structure and ground state.", "The magnetic orders were compared without spin–orbit coupling, which is strong on Ir, and can change which is lowest."], "caution": "The crystal's structure or ground state is in some doubt; see the notes after the results.", "structure": {"cell": {"a": 4.22, "c": 10.377}, "sites": [["Ca", "2g", 0, 0.5, 0.2525], ["Ni", "1a", 0, 0, 0], ["Ni", "1b", 0.5, 0.5, 0], ["Ni", "2g", 0, 0.5, 0.6279], ["Ir", "1c", 0.5, 0.5, 0.5], ["Sb", "1d", 0, 0, 0.5], ["Sb", "2g", 0, 0.5, 0.8683]], "relaxed_in": "r²SCAN", "starting_structure": "a calculated one from the Alexandria database"}, "values": {"log_moment_slope_with_log_volume": 6.44, "hydrostatic_bulk_modulus_GPa": 101}, "ground_state": {"method": "r²SCAN", "program": "dft", "energy_above_hull_meV_per_atom": 80, "magnetic_order": "ferromagnetic", "kind_of_order_is_decided_in_this_method": false}, "notes_on_the_results": {"notes": ["With 2% less and more volume (steps of 0.02 in ln V), and the shape and atoms relaxed, in the same magnetic order, the pressure changes by +2.11 and −1.92 GPa, which is a bulk modulus of 101 GPa. Each 1% of volume changes a by 0.46% and c by 0.08%.", "The integral of the spin density's size, which is 0.15 μB per atom, changes by −13.00% when squeezed and by +12.74% when stretched, so d ln m/d ln V is 6.44. The net moment changes by −0.134 and +0.143 μB per formula unit.", "The remaining notes are on the crystal's structure and ground state.", "The magnetic order is undecided, since the lowest states are too close to rank with confidence. DFT often gives a metal weak moments that the real one lacks, so this one's may not be real."]}, "run_times": {"this_property": ["r²SCAN relaxation in a fixed cell, 7 runs (10 atoms, 486 k-points, spin-polarised): from 25 s (2 steps) to 1.8 min (4 steps) on 16 vCPUs, summing to 6.6 min."]}}